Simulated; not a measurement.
{"material": "amorphous B₀.₆Si₀.₄O₁.₀₃N₀.₄₄ on 4H-SiC", "family": "amorphous insulators on GaN and silicon carbide", "design": {"channel": "4H-SiC", "host": "B", "guest": "Si", "share": 0.4, "nitrogen": 0.3}, "what": "one periodic stack of amorphous B₀.₆Si₀.₄O₁.₀₃N₀.₄₄ and 4H-SiC(0001), with two interfaces", "formula": "B30C120H24N26O58Si140", "method": "Quenched from the melt with the learned potential PET-MAD, and partly relaxed in r²SCAN with the channel's inner planes held. The barriers use this stack's line-up, HSE06 edges for the channel, and dielectric-dependent PBE0 edges for the vibrating glass. The channel is two mirrored halves, whose backs are capped with hydrogen and face each other across a gap.", "check_against_measurements": {"summary": "Barriers for holes were compared with 18 photoemission values from three groups, mostly of simple oxides on GaN. A change of insulator within one group's values was 0.63 eV off, against 1.03 eV for predicting no change, but among the metal oxides alone it was hardly better than predicting no change. Barriers for electrons failed the same check (1.6 eV off, no better than no change), and oxynitrides, the interface's own dipole and the other properties are unchecked.", "properties": {"barrier for holes": {"bar": "missed, with an error in a change of 0.63 eV, where 0.5 was allowed and predicting no change gives 1.03", "least_change_taken_as_resolved": "0.65 eV"}}, "failed": {"barrier for electrons": "an error in a change of 1.63 eV, against a bar of 0.50 and 1.60 for predicting no change"}}, "known_limit": "Against 12 measured cases on GaN and SiC, ten of this method's conduction edges were within about 0.8 eV, as often high as low. MgO's was about 3 eV too low, and that of an oxide of Al and Ti 1.5 eV too high. So a change in the barrier for electrons between insulators was no better than predicting none.", "caveats": ["By our own rule, a cell is partly crystallised if its cations' strongest Bragg peak is over half a perfect crystal's. Glassy ones have 0.15 to 0.4 of it, and some lie between.", "The hybrid's gaps of these glasses can miss those of real films by about 2 eV either way. Silica's is 9.9 eV against a measured 8.9 (Afanas'ev and Stesmans, 2000), and MgO's barriers on GaN are 2.3 eV for holes and 0.1 for electrons, against a measured 1.2 and 2.8 (Supardan and colleagues, 2019)."], "quench_ps": 13.8, "partly_crystallised": false, "strongest_bragg_peak_of_the_cations": 0.235, "barriers_ev": {"electrons": 4.244, "holes": 0.483}, "r2scan_gap_at_one_k_point_ev": 0.015, "largest_force_left_ev_angstrom": 0.053, "structure_from_learned_potential": {"lattice_angstrom": [[9.228, 5.328, 0.0], [-9.228, 5.328, 0.0], [0.0, 0.0, 47.411]], "sites_fractional": [["Si", 0.008, 0.5017, 0.5762], ["Si", 0.1613, 0.8306, 0.578], ["Si", 0.9978, 0.9924, 0.5767], ["Si", 0.1526, 0.321, 0.5779], ["Si", 0.3288, 0.6674, 0.5781], ["Si", 0.3297, 0.166, 0.5791], ["Si", 0.4952, 0.4976, 0.5737], ["Si", 0.6658, 0.8355, 0.577], ["Si", 0.5015, 0.0027, 0.5802], ["Si", 0.6744, 0.3358, 0.5785], ["Si", 0.8326, 0.6606, 0.5781], ["Si", 0.8346, 0.1668, 0.5755], ["C", 0.1684, 0.6704, 0.5635], ["C", 0.3323, 0.9998, 0.5671], ["C", 0.1647, 0.1628, 0.5647], ["C", 0.3261, 0.4953, 0.5667], ["C", 0.4972, 0.8335, 0.5658], ["C", 0.501, 0.3325, 0.5666], ["C", 0.6645, 0.6645, 0.5658], ["C", 0.8338, 0.9983, 0.5641], ["C", 0.6646, 0.1653, 0.5648], ["C", 0.8365, 0.4992, 0.5646], ["C", 0.9958, 0.8271, 0.5636], ["C", 0.9992, 0.333, 0.5628], ["Si", 0.167, 0.668, 0.5243], ["Si", 0.3332, 0.9998, 0.5256], ["Si", 0.1661, 0.1656, 0.5247], ["Si", 0.3316, 0.499, 0.5248], ["Si", 0.4991, 0.8343, 0.5252], ["Si", 0.5002, 0.3329, 0.5248], ["Si", 0.6667, 0.6664, 0.5245], ["Si", 0.8336, 0.9997, 0.5244], ["Si", 0.6659, 0.1663, 0.5249], ["Si", 0.8344, 0.4999, 0.5247], ["Si", 0.9993, 0.8317, 0.5243], ["Si", 0.9999, 0.3333, 0.5239], ["C", 0.1667, 0.5, 0.5117], ["C", 0.3333, 0.8333, 0.5117], ["C", 0.1667, 1.0, 0.5117], ["C", 0.3333, 0.3333, 0.5117], ["C", 0.5, 0.6667, 0.5117], ["C", 0.5, 0.1667, 0.5117], ["C", 0.6667, 0.5, 0.5117], ["C", 0.8333, 0.8333, 0.5117], ["C", 0.6667, 1.0, 0.5117], ["C", 0.8333, 0.3333, 0.5117], ["C", 0.0, 0.6667, 0.5117], ["C", 0.0, 0.1667, 0.5117], ["Si", 0.1667, 0.5, 0.4718], ["Si", 0.3333, 0.8333, 0.4718], ["Si", 0.1667, 1.0, 0.4718], ["Si", 0.3333, 0.3333, 0.4718], ["Si", 0.5, 0.6667, 0.4718], ["Si", 0.5, 0.1667, 0.4718], ["Si", 0.6667, 0.5, 0.4718], ["Si", 0.8333, 0.8333, 0.4718], ["Si", 0.6667, 1.0, 0.4718], ["Si", 0.8333, 0.3333, 0.4718], ["Si", 0.0, 0.6667, 0.4718], ["Si", 0.0, 0.1667, 0.4718], ["C", 0.1667, 0.6667, 0.4585], ["C", 0.3333, 0.0, 0.4585], ["C", 0.1667, 0.1667, 0.4585], ["C", 0.3333, 0.5, 0.4585], ["C", 0.5, 0.8333, 0.4585], ["C", 0.5, 0.3333, 0.4585], ["C", 0.6667, 0.6667, 0.4585], ["C", 0.8333, 0.0, 0.4585], ["C", 0.6667, 0.1667, 0.4585], ["C", 0.8333, 0.5, 0.4585], ["C", 0.0, 0.8333, 0.4585], ["C", 0.0, 0.3333, 0.4585], ["Si", 0.1667, 0.6667, 0.4187], ["Si", 0.3333, 0.0, 0.4187], ["Si", 0.1667, 0.1667, 0.4187], ["Si", 0.3333, 0.5, 0.4187], ["Si", 0.5, 0.8333, 0.4187], ["Si", 0.5, 0.3333, 0.4187], ["Si", 0.6667, 0.6667, 0.4187], ["Si", 0.8333, 0.0, 0.4187], ["Si", 0.6667, 0.1667, 0.4187], ["Si", 0.8333, 0.5, 0.4187], ["Si", 0.0, 0.8333, 0.4187], ["Si", 0.0, 0.3333, 0.4187], ["C", 1.0, 0.5, 0.4055], ["C", 0.1667, 0.8333, 0.4055], ["C", 0.0, 0.0, 0.4055], ["C", 0.1667, 0.3333, 0.4055], ["C", 0.3333, 0.6667, 0.4055], ["C", 0.3333, 0.1667, 0.4055], ["C", 0.5, 0.5, 0.4055], ["C", 0.6667, 0.8333, 0.4055], ["C", 0.5, 1.0, 0.4055], ["C", 0.6667, 0.3333, 0.4055], ["C", 0.8333, 0.6667, 0.4055], ["C", 0.8333, 0.1667, 0.4055], ["Si", 1.0, 0.5, 0.3656], ["Si", 0.1667, 0.8333, 0.3656], ["Si", 0.0, 0.0, 0.3656], ["Si", 0.1667, 0.3333, 0.3656], ["Si", 0.3333, 0.6667, 0.3656], ["Si", 0.3333, 0.1667, 0.3656], ["Si", 0.5, 0.5, 0.3656], ["Si", 0.6667, 0.8333, 0.3656], ["Si", 0.5, 1.0, 0.3656], ["Si", 0.6667, 0.3333, 0.3656], ["Si", 0.8333, 0.6667, 0.3656], ["Si", 0.8333, 0.1667, 0.3656], ["C", 0.1667, 0.6667, 0.3523], ["C", 0.3333, 0.0, 0.3523], ["C", 0.1667, 0.1667, 0.3523], ["C", 0.3333, 0.5, 0.3523], ["C", 0.5, 0.8333, 0.3523], ["C", 0.5, 0.3333, 0.3523], ["C", 0.6667, 0.6667, 0.3523], ["C", 0.8333, 0.0, 0.3523], ["C", 0.6667, 0.1667, 0.3523], ["C", 0.8333, 0.5, 0.3523], ["C", 0.0, 0.8333, 0.3523], ["C", 0.0, 0.3333, 0.3523], ["H", 0.1667, 0.6667, 0.3297], ["H", 0.3333, 0.0, 0.3297], ["H", 0.1667, 0.1667, 0.3297], ["H", 0.3333, 0.5, 0.3297], ["H", 0.5, 0.8333, 0.3297], ["H", 0.5, 0.3333, 0.3297], ["H", 0.6667, 0.6667, 0.3297], ["H", 0.8333, 0.0, 0.3297], ["H", 0.6667, 0.1667, 0.3297], ["H", 0.8333, 0.5, 0.3297], ["H", 0.0, 0.8333, 0.3297], ["H", 0.0, 0.3333, 0.3297], ["Si", 0.0009, 0.5004, 0.0012], ["Si", 0.165, 0.8408, 0.9997], ["Si", 0.0018, 0.0068, 0.9996], ["Si", 0.1673, 0.3365, 0.0022], ["Si", 0.3351, 0.6717, 0.0066], ["Si", 0.3345, 0.1749, 0.0002], ["Si", 0.4991, 0.5027, 0.9993], ["Si", 0.6734, 0.8466, 0.9977], ["Si", 0.5072, 0.0125, 0.9988], ["Si", 0.6741, 0.3488, 0.9996], ["Si", 0.844, 0.6696, 0.0029], ["Si", 0.8389, 0.1753, 0.0023], ["C", 0.1676, 0.6728, 0.0122], ["C", 0.3365, 0.0055, 0.0108], ["C", 0.1676, 0.1698, 0.014], ["C", 0.3359, 0.5051, 0.014], ["C", 0.5037, 0.8408, 0.0116], ["C", 0.5032, 0.3396, 0.013], ["C", 0.6696, 0.6729, 0.0099], ["C", 0.8353, 0.0047, 0.0134], ["C", 0.6696, 0.1761, 0.0129], ["C", 0.8376, 0.5017, 0.0156], ["C", 0.0033, 0.842, 0.0143], ["C", 0.004, 0.3382, 0.0152], ["Si", 0.166, 0.6676, 0.0537], ["Si", 0.3341, 0.0015, 0.0525], ["Si", 0.1662, 0.1665, 0.0535], ["Si", 0.3338, 0.5002, 0.0542], ["Si", 0.5015, 0.8352, 0.0534], ["Si", 0.5009, 0.3344, 0.053], ["Si", 0.667, 0.668, 0.0523], ["Si", 0.8338, 0.0002, 0.0533], ["Si", 0.6669, 0.169, 0.0531], ["Si", 0.8336, 0.4991, 0.0543], ["Si", 0.0008, 0.8355, 0.0537], ["Si", 0.0001, 0.3334, 0.0542], ["C", 0.1667, 0.5, 0.0663], ["C", 0.3333, 0.8333, 0.0663], ["C", 0.1667, 1.0, 0.0663], ["C", 0.3333, 0.3333, 0.0663], ["C", 0.5, 0.6667, 0.0663], ["C", 0.5, 0.1667, 0.0663], ["C", 0.6667, 0.5, 0.0663], ["C", 0.8333, 0.8333, 0.0663], ["C", 0.6667, 1.0, 0.0663], ["C", 0.8333, 0.3333, 0.0663], ["C", 0.0, 0.6667, 0.0663], ["C", 0.0, 0.1667, 0.0663], ["Si", 0.1667, 0.5, 0.1062], ["Si", 0.3333, 0.8333, 0.1062], ["Si", 0.1667, 1.0, 0.1062], ["Si", 0.3333, 0.3333, 0.1062], ["Si", 0.5, 0.6667, 0.1062], ["Si", 0.5, 0.1667, 0.1062], ["Si", 0.6667, 0.5, 0.1062], ["Si", 0.8333, 0.8333, 0.1062], ["Si", 0.6667, 1.0, 0.1062], ["Si", 0.8333, 0.3333, 0.1062], ["Si", 0.0, 0.6667, 0.1062], ["Si", 0.0, 0.1667, 0.1062], ["C", 0.1667, 0.6667, 0.1195], ["C", 0.3333, 0.0, 0.1195], ["C", 0.1667, 0.1667, 0.1195], ["C", 0.3333, 0.5, 0.1195], ["C", 0.5, 0.8333, 0.1195], ["C", 0.5, 0.3333, 0.1195], ["C", 0.6667, 0.6667, 0.1195], ["C", 0.8333, 0.0, 0.1195], ["C", 0.6667, 0.1667, 0.1195], ["C", 0.8333, 0.5, 0.1195], ["C", 0.0, 0.8333, 0.1195], ["C", 0.0, 0.3333, 0.1195], ["Si", 0.1667, 0.6667, 0.1593], ["Si", 0.3333, 0.0, 0.1593], ["Si", 0.1667, 0.1667, 0.1593], ["Si", 0.3333, 0.5, 0.1593], ["Si", 0.5, 0.8333, 0.1593], ["Si", 0.5, 0.3333, 0.1593], ["Si", 0.6667, 0.6667, 0.1593], ["Si", 0.8333, 0.0, 0.1593], ["Si", 0.6667, 0.1667, 0.1593], ["Si", 0.8333, 0.5, 0.1593], ["Si", 0.0, 0.8333, 0.1593], ["Si", 0.0, 0.3333, 0.1593], ["C", 1.0, 0.5, 0.1725], ["C", 0.1667, 0.8333, 0.1725], ["C", 0.0, 0.0, 0.1725], ["C", 0.1667, 0.3333, 0.1725], ["C", 0.3333, 0.6667, 0.1725], ["C", 0.3333, 0.1667, 0.1725], ["C", 0.5, 0.5, 0.1725], ["C", 0.6667, 0.8333, 0.1725], ["C", 0.5, 1.0, 0.1725], ["C", 0.6667, 0.3333, 0.1725], ["C", 0.8333, 0.6667, 0.1725], ["C", 0.8333, 0.1667, 0.1725], ["Si", 1.0, 0.5, 0.2124], ["Si", 0.1667, 0.8333, 0.2124], ["Si", 0.0, 0.0, 0.2124], ["Si", 0.1667, 0.3333, 0.2124], ["Si", 0.3333, 0.6667, 0.2124], ["Si", 0.3333, 0.1667, 0.2124], ["Si", 0.5, 0.5, 0.2124], ["Si", 0.6667, 0.8333, 0.2124], ["Si", 0.5, 1.0, 0.2124], ["Si", 0.6667, 0.3333, 0.2124], ["Si", 0.8333, 0.6667, 0.2124], ["Si", 0.8333, 0.1667, 0.2124], ["C", 0.1667, 0.6667, 0.2257], ["C", 0.3333, 0.0, 0.2257], ["C", 0.1667, 0.1667, 0.2257], ["C", 0.3333, 0.5, 0.2257], ["C", 0.5, 0.8333, 0.2257], ["C", 0.5, 0.3333, 0.2257], ["C", 0.6667, 0.6667, 0.2257], ["C", 0.8333, 0.0, 0.2257], ["C", 0.6667, 0.1667, 0.2257], ["C", 0.8333, 0.5, 0.2257], ["C", 0.0, 0.8333, 0.2257], ["C", 0.0, 0.3333, 0.2257], ["H", 0.1667, 0.6667, 0.2483], ["H", 0.3333, 0.0, 0.2483], ["H", 0.1667, 0.1667, 0.2483], ["H", 0.3333, 0.5, 0.2483], ["H", 0.5, 0.8333, 0.2483], ["H", 0.5, 0.3333, 0.2483], ["H", 0.6667, 0.6667, 0.2483], ["H", 0.8333, 0.0, 0.2483], ["H", 0.6667, 0.1667, 0.2483], ["H", 0.8333, 0.5, 0.2483], ["H", 0.0, 0.8333, 0.2483], ["H", 0.0, 0.3333, 0.2483], ["N", 0.956, 0.4481, 0.8397], ["N", 0.1661, 0.3384, 0.9658], ["N", 0.7861, 0.7575, 0.7508], ["N", 0.8442, 0.1777, 0.8716], ["O", 0.4373, 0.0256, 0.7107], ["N", 0.8432, 0.6581, 0.615], ["O", 0.3262, 0.8684, 0.91], ["B", 0.3432, 0.9113, 0.6928], ["B", 0.0869, 0.5927, 0.8325], ["N", 0.3003, 0.2683, 0.6624], ["B", 0.11, 0.4444, 0.8998], ["O", 0.7192, 0.0939, 0.917], ["B", 0.9991, 0.7736, 0.9545], ["O", 0.2336, 0.1038, 0.7057], ["N", 0.2549, 0.0031, 0.8067], ["N", 0.8406, 0.1766, 0.6114], ["B", 0.7475, 0.8543, 0.7637], ["O", 0.0813, 0.7162, 0.8314], ["O", 0.3955, 0.4998, 0.8407], ["Si", 0.1453, 0.8947, 0.8344], ["B", 0.9304, 0.7744, 0.7547], ["B", 0.521, 0.7888, 0.7382], ["B", 0.1723, 0.5934, 0.6256], ["B", 0.8757, 0.2531, 0.6702], ["O", 0.6578, 0.8341, 0.6107], ["Si", 0.8214, 0.4041, 0.8148], ["O", 0.5209, 0.0399, 0.8761], ["Si", 0.9744, 0.9467, 0.7972], ["N", 0.0054, 0.3277, 0.9184], ["O", 0.6481, 0.8829, 0.7518], ["O", 0.6651, 0.4692, 0.6592], ["O", 0.007, 0.3076, 0.7728], ["N", 0.7562, 0.7595, 0.69], ["O", 0.1379, 0.8243, 0.6131], ["B", 0.072, 0.7127, 0.7127], ["Si", 0.6819, 0.164, 0.8814], ["B", 0.7776, 0.5298, 0.9527], ["Si", 0.8884, 0.3629, 0.7697], ["B", 0.9658, 0.9644, 0.937], ["O", 0.2128, 0.5901, 0.8285], ["O", 0.3812, 0.1461, 0.9046], ["O", 0.3161, 0.3215, 0.9189], ["Si", 0.5775, 0.4443, 0.6883], ["N", 0.2185, 0.9461, 0.8655], ["N", 0.3022, 0.0506, 0.7609], ["B", 0.329, 0.9678, 0.7845], ["B", 0.414, 0.7719, 0.7814], ["O", 0.6999, 0.5404, 0.8692], ["B", 0.6907, 0.4152, 0.8611], ["N", 0.8826, 0.6519, 0.969], ["N", 0.9544, 0.8263, 0.9306], ["O", 0.3951, 0.4254, 0.6275], ["O", 0.1091, 0.2846, 0.6116], ["B", 0.2546, 0.7288, 0.9076], ["Si", 0.5727, 0.7094, 0.6844], ["B", 0.3294, 0.2721, 0.6326], ["O", 0.8181, 0.9259, 0.7882], ["N", 0.8491, 0.1862, 0.9659], ["O", 0.4612, 0.4793, 0.9652], ["O", 0.5422, 0.031, 0.9642], ["Si", 0.3301, 0.5517, 0.8157], ["N", 0.8659, 0.4001, 0.7377], ["N", 0.4748, 0.5253, 0.6794], ["O", 0.7344, 0.1976, 0.6601], ["Si", 0.8976, 0.159, 0.9049], ["O", 0.0469, 0.5124, 0.6099], ["B", 0.8268, 0.7101, 0.9171], ["N", 0.7013, 0.3423, 0.6146], ["O", 0.1673, 0.6018, 0.6542], ["O", 0.306, 0.6623, 0.6126], ["Si", 0.1019, 0.269, 0.7938], ["O", 0.916, 0.3142, 0.6952], ["B", 0.8542, 0.8393, 0.6678], ["O", 0.9835, 0.2516, 0.6541], ["O", 0.816, 0.9151, 0.6495], ["Si", 0.693, 0.0467, 0.9518], ["Si", 0.3161, 0.3332, 0.9524], ["B", 0.679, 0.8485, 0.6386], ["O", 0.3253, 0.1966, 0.9662], ["O", 0.1203, 0.3888, 0.8739], ["O", 0.6923, 0.3948, 0.9652], ["O", 0.4711, 0.2783, 0.6964], ["O", 0.5073, 0.5734, 0.8846], ["O", 0.5622, 0.7856, 0.6557], ["B", 0.328, 0.2087, 0.6882], ["Si", 0.7834, 0.4987, 0.6352], ["O", 0.1373, 0.8397, 0.9653], ["Si", 0.6994, 0.1865, 0.6267], ["O", 0.7681, 0.5634, 0.9254], ["O", 0.9982, 0.911, 0.8292], ["O", 0.9173, 0.5151, 0.6532], ["N", 0.3763, 0.9146, 0.664], ["B", 0.422, 0.4624, 0.8657], ["N", 0.1859, 0.59, 0.9075], ["N", 0.9609, 0.7227, 0.7291], ["O", 0.0073, 0.8362, 0.7779], ["O", 0.5118, 0.7578, 0.7102], ["O", 0.6932, 0.3207, 0.8813], ["O", 0.6715, 0.5144, 0.7161], ["O", 0.3228, 0.1737, 0.6138], ["O", 0.9983, 0.9657, 0.6108], ["O", 0.684, 0.3869, 0.8329], ["B", 0.9327, 0.43, 0.7119], ["O", 0.6806, 0.8919, 0.9632], ["O", 0.26, 0.4147, 0.7944], ["O", 0.0318, 0.241, 0.8261], ["N", 0.2085, 0.8408, 0.7096], ["O", 0.7486, 0.737, 0.8982], ["O", 0.7672, 0.2598, 0.7951], ["O", 0.9767, 0.8318, 0.66], ["B", 0.6492, 0.6155, 0.8838], ["Si", 0.9887, 0.3152, 0.8507], ["Si", 0.0111, 0.3363, 0.9537], ["B", 0.3617, 0.2596, 0.8984], ["B", 0.3873, 0.4257, 0.6581], ["Si", 0.2913, 0.013, 0.726], ["O", 0.3985, 0.7227, 0.7533], ["N", 0.3861, 0.8809, 0.7867], ["B", 0.2246, 0.0766, 0.7839], ["Si", 0.9931, 0.8242, 0.6258], ["O", 0.9998, 0.0125, 0.9648], ["O", 0.938, 0.0424, 0.9171], ["Si", 0.3526, 0.0012, 0.8862], ["O", 0.0105, 0.4785, 0.9671], ["O", 0.3851, 0.3221, 0.8722], ["N", 0.1118, 0.1169, 0.7862], ["O", 0.4515, 0.6969, 0.8008], ["B", 0.0421, 0.5656, 0.6689], ["B", 0.9783, 0.2357, 0.6258], ["N", 0.5313, 0.0335, 0.6173], ["B", 0.4438, 0.9647, 0.641], ["O", 0.915, 0.5115, 0.7888], ["N", 0.029, 0.5741, 0.6989], ["Si", 0.791, 0.6839, 0.7191]]}, "structure_after_r2scan": {"lattice_angstrom": [[9.228, 5.328, 0.0], [-9.228, 5.328, 0.0], [0.0, 0.0, 47.411]], "sites_fractional": [["Si", 0.0076, 0.5001, 0.5764], ["Si", 0.1612, 0.8295, 0.578], ["Si", 0.9979, 0.9913, 0.5768], ["Si", 0.1525, 0.3198, 0.5778], ["Si", 0.3283, 0.6655, 0.5783], ["Si", 0.3299, 0.1653, 0.5792], ["Si", 0.4957, 0.4969, 0.5756], ["Si", 0.6661, 0.8338, 0.5771], ["Si", 0.5014, 0.0011, 0.5801], ["Si", 0.6736, 0.3339, 0.5785], ["Si", 0.8318, 0.6594, 0.5783], ["Si", 0.8342, 0.1652, 0.5755], ["C", 0.168, 0.6692, 0.5635], ["C", 0.3321, 0.9987, 0.5669], ["C", 0.1649, 0.1616, 0.5645], ["C", 0.3257, 0.494, 0.5666], ["C", 0.4973, 0.8319, 0.5657], ["C", 0.5008, 0.331, 0.5663], ["C", 0.6653, 0.6643, 0.5655], ["C", 0.8339, 0.9973, 0.5639], ["C", 0.6643, 0.1639, 0.5645], ["C", 0.8362, 0.4982, 0.5645], ["C", 0.9958, 0.8261, 0.5635], ["C", 0.9986, 0.3319, 0.5626], ["Si", 0.1669, 0.6677, 0.5245], ["Si", 0.3331, 0.9995, 0.5258], ["Si", 0.1662, 0.1655, 0.5249], ["Si", 0.3319, 0.4987, 0.5253], ["Si", 0.4989, 0.8336, 0.5254], ["Si", 0.5002, 0.3332, 0.5253], ["Si", 0.6664, 0.6659, 0.5249], ["Si", 0.8337, 0.9994, 0.5245], ["Si", 0.6658, 0.1661, 0.525], ["Si", 0.8343, 0.4999, 0.5249], ["Si", 0.999, 0.8314, 0.5245], ["Si", 0.9999, 0.3332, 0.524], ["C", 0.1667, 0.5, 0.5117], ["C", 0.3333, 0.8333, 0.5117], ["C", 0.1667, 1.0, 0.5117], ["C", 0.3333, 0.3333, 0.5117], ["C", 0.5, 0.6667, 0.5117], ["C", 0.5, 0.1667, 0.5117], ["C", 0.6667, 0.5, 0.5117], ["C", 0.8333, 0.8333, 0.5117], ["C", 0.6667, 1.0, 0.5117], ["C", 0.8333, 0.3333, 0.5117], ["C", 0.0, 0.6667, 0.5117], ["C", 0.0, 0.1667, 0.5117], ["Si", 0.1667, 0.5, 0.4718], ["Si", 0.3333, 0.8333, 0.4718], ["Si", 0.1667, 1.0, 0.4718], ["Si", 0.3333, 0.3333, 0.4718], ["Si", 0.5, 0.6667, 0.4718], ["Si", 0.5, 0.1667, 0.4718], ["Si", 0.6667, 0.5, 0.4718], ["Si", 0.8333, 0.8333, 0.4718], ["Si", 0.6667, 1.0, 0.4718], ["Si", 0.8333, 0.3333, 0.4718], ["Si", 0.0, 0.6667, 0.4718], ["Si", 0.0, 0.1667, 0.4718], ["C", 0.1667, 0.6667, 0.4585], ["C", 0.3333, 0.0, 0.4585], ["C", 0.1667, 0.1667, 0.4585], ["C", 0.3333, 0.5, 0.4585], ["C", 0.5, 0.8333, 0.4585], ["C", 0.5, 0.3333, 0.4585], ["C", 0.6667, 0.6667, 0.4585], ["C", 0.8333, 0.0, 0.4585], ["C", 0.6667, 0.1667, 0.4585], ["C", 0.8333, 0.5, 0.4585], ["C", 0.0, 0.8333, 0.4585], ["C", 0.0, 0.3333, 0.4585], ["Si", 0.1667, 0.6667, 0.4187], ["Si", 0.3333, 0.0, 0.4187], ["Si", 0.1667, 0.1667, 0.4187], ["Si", 0.3333, 0.5, 0.4187], ["Si", 0.5, 0.8333, 0.4187], ["Si", 0.5, 0.3333, 0.4187], ["Si", 0.6667, 0.6667, 0.4187], ["Si", 0.8333, 0.0, 0.4187], ["Si", 0.6667, 0.1667, 0.4187], ["Si", 0.8333, 0.5, 0.4187], ["Si", 0.0, 0.8333, 0.4187], ["Si", 0.0, 0.3333, 0.4187], ["C", 1.0, 0.5, 0.4055], ["C", 0.1667, 0.8333, 0.4055], ["C", 0.0, 0.0, 0.4055], ["C", 0.1667, 0.3333, 0.4055], ["C", 0.3333, 0.6667, 0.4055], ["C", 0.3333, 0.1667, 0.4055], ["C", 0.5, 0.5, 0.4055], ["C", 0.6667, 0.8333, 0.4055], ["C", 0.5, 1.0, 0.4055], ["C", 0.6667, 0.3333, 0.4055], ["C", 0.8333, 0.6667, 0.4055], ["C", 0.8333, 0.1667, 0.4055], ["Si", 1.0, 0.5, 0.3656], ["Si", 0.1667, 0.8333, 0.3656], ["Si", 0.0, 0.0, 0.3656], ["Si", 0.1667, 0.3333, 0.3656], ["Si", 0.3333, 0.6667, 0.3656], ["Si", 0.3333, 0.1667, 0.3656], ["Si", 0.5, 0.5, 0.3656], ["Si", 0.6667, 0.8333, 0.3656], ["Si", 0.5, 1.0, 0.3656], ["Si", 0.6667, 0.3333, 0.3656], ["Si", 0.8333, 0.6667, 0.3656], ["Si", 0.8333, 0.1667, 0.3656], ["C", 0.1667, 0.6667, 0.3523], ["C", 0.3333, 0.0, 0.3523], ["C", 0.1667, 0.1667, 0.3523], ["C", 0.3333, 0.5, 0.3523], ["C", 0.5, 0.8333, 0.3523], ["C", 0.5, 0.3333, 0.3523], ["C", 0.6667, 0.6667, 0.3523], ["C", 0.8333, 0.0, 0.3523], ["C", 0.6667, 0.1667, 0.3523], ["C", 0.8333, 0.5, 0.3523], ["C", 0.0, 0.8333, 0.3523], ["C", 0.0, 0.3333, 0.3523], ["H", 0.1667, 0.6667, 0.3297], ["H", 0.3333, 0.0, 0.3297], ["H", 0.1667, 0.1667, 0.3297], ["H", 0.3333, 0.5, 0.3297], ["H", 0.5, 0.8333, 0.3297], ["H", 0.5, 0.3333, 0.3297], ["H", 0.6667, 0.6667, 0.3297], ["H", 0.8333, 0.0, 0.3297], ["H", 0.6667, 0.1667, 0.3297], ["H", 0.8333, 0.5, 0.3297], ["H", 0.0, 0.8333, 0.3297], ["H", 0.0, 0.3333, 0.3297], ["Si", 0.0009, 0.4991, 0.0007], ["Si", 0.1634, 0.8351, 0.9997], ["Si", 0.9998, 0.0025, 0.9995], ["Si", 0.1674, 0.3347, 0.0017], ["Si", 0.3344, 0.6691, 0.0009], ["Si", 0.3327, 0.1709, 0.0001], ["Si", 0.4948, 0.4984, 0.9988], ["Si", 0.67, 0.8435, 0.9981], ["Si", 0.5056, 0.0078, 0.9992], ["Si", 0.6724, 0.3457, 0.9995], ["Si", 0.8418, 0.6661, 0.0024], ["Si", 0.8376, 0.1724, 0.0021], ["C", 0.1656, 0.6695, 0.0126], ["C", 0.3348, 0.0023, 0.0111], ["C", 0.1659, 0.1665, 0.0139], ["C", 0.3344, 0.502, 0.014], ["C", 0.5033, 0.8394, 0.0126], ["C", 0.5017, 0.3363, 0.013], ["C", 0.6674, 0.6697, 0.0097], ["C", 0.8347, 0.0024, 0.0135], ["C", 0.6687, 0.1742, 0.013], ["C", 0.836, 0.4989, 0.0155], ["C", 0.0015, 0.8387, 0.0143], ["C", 0.003, 0.3359, 0.015], ["Si", 0.1665, 0.6669, 0.0529], ["Si", 0.3337, 0.0003, 0.0524], ["Si", 0.166, 0.1661, 0.0532], ["Si", 0.3335, 0.5007, 0.0533], ["Si", 0.5003, 0.8339, 0.0527], ["Si", 0.5004, 0.3339, 0.0528], ["Si", 0.6661, 0.6673, 0.052], ["Si", 0.8335, 0.9998, 0.0531], ["Si", 0.6667, 0.1685, 0.0529], ["Si", 0.8337, 0.4988, 0.054], ["Si", 0.0004, 0.8346, 0.0534], ["Si", 0.0004, 0.3335, 0.0539], ["C", 0.1667, 0.5, 0.0663], ["C", 0.3333, 0.8333, 0.0663], ["C", 0.1667, 1.0, 0.0663], ["C", 0.3333, 0.3333, 0.0663], ["C", 0.5, 0.6667, 0.0663], ["C", 0.5, 0.1667, 0.0663], ["C", 0.6667, 0.5, 0.0663], ["C", 0.8333, 0.8333, 0.0663], ["C", 0.6667, 1.0, 0.0663], ["C", 0.8333, 0.3333, 0.0663], ["C", 0.0, 0.6667, 0.0663], ["C", 0.0, 0.1667, 0.0663], ["Si", 0.1667, 0.5, 0.1062], ["Si", 0.3333, 0.8333, 0.1062], ["Si", 0.1667, 1.0, 0.1062], ["Si", 0.3333, 0.3333, 0.1062], ["Si", 0.5, 0.6667, 0.1062], ["Si", 0.5, 0.1667, 0.1062], ["Si", 0.6667, 0.5, 0.1062], ["Si", 0.8333, 0.8333, 0.1062], ["Si", 0.6667, 1.0, 0.1062], ["Si", 0.8333, 0.3333, 0.1062], ["Si", 0.0, 0.6667, 0.1062], ["Si", 0.0, 0.1667, 0.1062], ["C", 0.1667, 0.6667, 0.1195], ["C", 0.3333, 0.0, 0.1195], ["C", 0.1667, 0.1667, 0.1195], ["C", 0.3333, 0.5, 0.1195], ["C", 0.5, 0.8333, 0.1195], ["C", 0.5, 0.3333, 0.1195], ["C", 0.6667, 0.6667, 0.1195], ["C", 0.8333, 0.0, 0.1195], ["C", 0.6667, 0.1667, 0.1195], ["C", 0.8333, 0.5, 0.1195], ["C", 0.0, 0.8333, 0.1195], ["C", 0.0, 0.3333, 0.1195], ["Si", 0.1667, 0.6667, 0.1593], ["Si", 0.3333, 0.0, 0.1593], ["Si", 0.1667, 0.1667, 0.1593], ["Si", 0.3333, 0.5, 0.1593], ["Si", 0.5, 0.8333, 0.1593], ["Si", 0.5, 0.3333, 0.1593], ["Si", 0.6667, 0.6667, 0.1593], ["Si", 0.8333, 0.0, 0.1593], ["Si", 0.6667, 0.1667, 0.1593], ["Si", 0.8333, 0.5, 0.1593], ["Si", 0.0, 0.8333, 0.1593], ["Si", 0.0, 0.3333, 0.1593], ["C", 1.0, 0.5, 0.1725], ["C", 0.1667, 0.8333, 0.1725], ["C", 0.0, 0.0, 0.1725], ["C", 0.1667, 0.3333, 0.1725], ["C", 0.3333, 0.6667, 0.1725], ["C", 0.3333, 0.1667, 0.1725], ["C", 0.5, 0.5, 0.1725], ["C", 0.6667, 0.8333, 0.1725], ["C", 0.5, 1.0, 0.1725], ["C", 0.6667, 0.3333, 0.1725], ["C", 0.8333, 0.6667, 0.1725], ["C", 0.8333, 0.1667, 0.1725], ["Si", 1.0, 0.5, 0.2124], ["Si", 0.1667, 0.8333, 0.2124], ["Si", 0.0, 0.0, 0.2124], ["Si", 0.1667, 0.3333, 0.2124], ["Si", 0.3333, 0.6667, 0.2124], ["Si", 0.3333, 0.1667, 0.2124], ["Si", 0.5, 0.5, 0.2124], ["Si", 0.6667, 0.8333, 0.2124], ["Si", 0.5, 1.0, 0.2124], ["Si", 0.6667, 0.3333, 0.2124], ["Si", 0.8333, 0.6667, 0.2124], ["Si", 0.8333, 0.1667, 0.2124], ["C", 0.1667, 0.6667, 0.2257], ["C", 0.3333, 0.0, 0.2257], ["C", 0.1667, 0.1667, 0.2257], ["C", 0.3333, 0.5, 0.2257], ["C", 0.5, 0.8333, 0.2257], ["C", 0.5, 0.3333, 0.2257], ["C", 0.6667, 0.6667, 0.2257], ["C", 0.8333, 0.0, 0.2257], ["C", 0.6667, 0.1667, 0.2257], ["C", 0.8333, 0.5, 0.2257], ["C", 0.0, 0.8333, 0.2257], ["C", 0.0, 0.3333, 0.2257], ["H", 0.1667, 0.6667, 0.2483], ["H", 0.3333, 0.0, 0.2483], ["H", 0.1667, 0.1667, 0.2483], ["H", 0.3333, 0.5, 0.2483], ["H", 0.5, 0.8333, 0.2483], ["H", 0.5, 0.3333, 0.2483], ["H", 0.6667, 0.6667, 0.2483], ["H", 0.8333, 0.0, 0.2483], ["H", 0.6667, 0.1667, 0.2483], ["H", 0.8333, 0.5, 0.2483], ["H", 0.0, 0.8333, 0.2483], ["H", 0.0, 0.3333, 0.2483], ["N", 0.9398, 0.4127, 0.8397], ["N", 0.1627, 0.3313, 0.9651], ["N", 0.7788, 0.7426, 0.7497], ["N", 0.8266, 0.1482, 0.8721], ["O", 0.4328, 0.0085, 0.7114], ["N", 0.8428, 0.6549, 0.6152], ["O", 0.3096, 0.8431, 0.9116], ["B", 0.3416, 0.8974, 0.6927], ["B", 0.0709, 0.5571, 0.8331], ["N", 0.2972, 0.2559, 0.6631], ["B", 0.1016, 0.419, 0.898], ["O", 0.709, 0.08, 0.9178], ["B", 0.0001, 0.7684, 0.9543], ["O", 0.2313, 0.0883, 0.7062], ["N", 0.236, 0.9649, 0.8073], ["N", 0.8394, 0.1744, 0.6112], ["B", 0.7314, 0.8259, 0.7652], ["O", 0.0651, 0.6804, 0.8324], ["O", 0.3988, 0.4931, 0.842], ["Si", 0.1283, 0.8576, 0.8355], ["B", 0.919, 0.7506, 0.7552], ["B", 0.5117, 0.7685, 0.7377], ["B", 0.1722, 0.5913, 0.6259], ["B", 0.8751, 0.2413, 0.6704], ["O", 0.6624, 0.8357, 0.6105], ["Si", 0.8071, 0.3697, 0.8145], ["O", 0.5054, 0.0117, 0.8773], ["Si", 0.9536, 0.907, 0.7993], ["N", 0.9954, 0.312, 0.9179], ["O", 0.6275, 0.8524, 0.7549], ["O", 0.6587, 0.456, 0.6587], ["O", 0.001, 0.281, 0.7729], ["N", 0.7558, 0.7455, 0.689], ["O", 0.1366, 0.8214, 0.6128], ["B", 0.0683, 0.696, 0.7129], ["Si", 0.6663, 0.1361, 0.8825], ["B", 0.7806, 0.5244, 0.9524], ["Si", 0.882, 0.3358, 0.7698], ["B", 0.9623, 0.9523, 0.9369], ["O", 0.1968, 0.5552, 0.8288], ["O", 0.3638, 0.1209, 0.9046], ["O", 0.3106, 0.3056, 0.9186], ["Si", 0.575, 0.4305, 0.6886], ["N", 0.2057, 0.9131, 0.866], ["N", 0.2813, 0.0153, 0.7613], ["B", 0.3017, 0.926, 0.7843], ["B", 0.3813, 0.7231, 0.7781], ["O", 0.7048, 0.5181, 0.867], ["B", 0.6826, 0.386, 0.8603], ["N", 0.8818, 0.6481, 0.9687], ["N", 0.9581, 0.8189, 0.9298], ["O", 0.3857, 0.4181, 0.6289], ["O", 0.1058, 0.2776, 0.611], ["B", 0.2451, 0.704, 0.9069], ["Si", 0.5723, 0.697, 0.6843], ["B", 0.3241, 0.2646, 0.6334], ["O", 0.7964, 0.8861, 0.7908], ["N", 0.8449, 0.1803, 0.9657], ["O", 0.4574, 0.4711, 0.9647], ["O", 0.539, 0.0264, 0.9646], ["Si", 0.3133, 0.5156, 0.8165], ["N", 0.8599, 0.376, 0.7379], ["N", 0.4718, 0.5122, 0.6808], ["O", 0.7349, 0.1918, 0.6601], ["Si", 0.8872, 0.1414, 0.9051], ["O", 0.0478, 0.5089, 0.6099], ["B", 0.8361, 0.7002, 0.9155], ["N", 0.7035, 0.3399, 0.6143], ["O", 0.1651, 0.5961, 0.6544], ["O", 0.3054, 0.662, 0.6126], ["Si", 0.0829, 0.229, 0.7948], ["O", 0.9155, 0.2971, 0.6957], ["B", 0.8545, 0.8335, 0.668], ["O", 0.9827, 0.2421, 0.6538], ["O", 0.8152, 0.9104, 0.65], ["Si", 0.688, 0.0392, 0.9525], ["Si", 0.3126, 0.3253, 0.9519], ["B", 0.679, 0.8403, 0.6387], ["O", 0.3225, 0.1899, 0.9662], ["O", 0.1056, 0.3512, 0.873], ["O", 0.6919, 0.3904, 0.9652], ["O", 0.4692, 0.2638, 0.6962], ["O", 0.5171, 0.5513, 0.8851], ["O", 0.56, 0.7655, 0.6547], ["B", 0.3255, 0.1939, 0.6888], ["Si", 0.7821, 0.4945, 0.6356], ["O", 0.1374, 0.8342, 0.9654], ["Si", 0.6986, 0.1834, 0.627], ["O", 0.7785, 0.5543, 0.9244], ["O", 0.9807, 0.8741, 0.8311], ["O", 0.916, 0.5102, 0.6534], ["N", 0.3785, 0.9069, 0.6638], ["B", 0.424, 0.4455, 0.8662], ["N", 0.1839, 0.5661, 0.904], ["N", 0.9585, 0.7089, 0.7292], ["O", 0.983, 0.7938, 0.7803], ["O", 0.5231, 0.7622, 0.7091], ["O", 0.6771, 0.292, 0.8813], ["O", 0.6761, 0.5007, 0.7153], ["O", 0.3216, 0.171, 0.6137], ["O", 0.9972, 0.9619, 0.6106], ["O", 0.6681, 0.3488, 0.8323], ["B", 0.9298, 0.4126, 0.7124], ["O", 0.6772, 0.8862, 0.9636], ["O", 0.2439, 0.3676, 0.7982], ["O", 0.0018, 0.196, 0.8259], ["N", 0.2036, 0.8228, 0.7083], ["O", 0.7626, 0.7218, 0.8948], ["O", 0.7558, 0.2287, 0.7937], ["O", 0.9803, 0.8318, 0.6599], ["B", 0.659, 0.5951, 0.8823], ["Si", 0.97, 0.2783, 0.8507], ["Si", 0.007, 0.3286, 0.9531], ["B", 0.3519, 0.239, 0.8982], ["B", 0.3822, 0.4145, 0.6595], ["Si", 0.2829, 0.9909, 0.7262], ["O", 0.3798, 0.6898, 0.7494], ["N", 0.3455, 0.827, 0.7844], ["B", 0.2034, 0.0377, 0.7848], ["Si", 0.9927, 0.8213, 0.626], ["O", 0.9949, 0.0011, 0.9647], ["O", 0.9265, 0.0254, 0.9175], ["Si", 0.3379, 0.9739, 0.8873], ["O", 0.0078, 0.4718, 0.9665], ["O", 0.378, 0.3018, 0.872], ["N", 0.0895, 0.0758, 0.7869], ["O", 0.4205, 0.6493, 0.7968], ["B", 0.0389, 0.5554, 0.6694], ["B", 0.9762, 0.2295, 0.6256], ["N", 0.5309, 0.0316, 0.617], ["B", 0.4438, 0.9594, 0.6408], ["O", 0.9053, 0.4812, 0.7892], ["N", 0.0239, 0.5562, 0.6995], ["Si", 0.7904, 0.6719, 0.7186]]}, "definitions": "The barrier for holes is the channel's valence edge less the insulator's, and that for electrons is the insulator's conduction edge less the channel's. By our own rule, the glass's valence edge passes over one filled level for every 20 anions, which in oxides usually puts it 0.2 to 0.7 eV under the highest, and with nitrogen can put it further. Its conduction edge passes over up to as many empty levels that are spread over fewer than ten atoms.", "run_times": ["r²SCAN and HSE06 on the channel's crystal (8 atoms): 8 s on 16 vCPUs (Intel Xeon).", "melt, quench and vibrations of the glass with PET-MAD, 6 runs (129 atoms): 2,618 to 5,615 s each on 4 vCPUs (AMD EPYC).", "r²SCAN relaxation of the glass in the DFT code, 6 runs (129 atoms): 189 to 441 s each on 16 vCPUs (AMD EPYC, Intel Xeon).", "levels of the glass in the DFT code, once with HSE06 and twice with dielectric-dependent PBE0, 6 runs (129 atoms): 208 to 407 s each on 16 vCPUs (AMD EPYC).", "melt and quench of the insulator on the channel with PET-MAD, 10 runs (302 atoms): 709 to 1,896 s each on 16 vCPUs (AMD EPYC, Intel Xeon).", "r²SCAN relaxation of the stack in the DFT code, 10 runs (398 atoms): 198 to 577 s each on 16 vCPUs (AMD EPYC, Intel Xeon)."]}